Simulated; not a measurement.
{"title": "The residual resistivity of NiAl (CsCl type) with a long-range order of 0.51", "composition, at.%": {"Ni": 50.0, "Al": 50.0}, "the perfect crystal": "NiAl (CsCl type), Pm-3m (221)", "series": ["The residual resistivity of NiAl (CsCl type) as it loses its order", "The residual resistivity of aluminides with a long-range order of about 0.5"], "method": "The Kubo–Greenwood formula, summed by our own script on the levels and velocities of plane-wave PAW DFT in VASP 6.6.1, in r²SCAN, PBEsol and LDA, all on structures that PBEsol relaxed at 400 eV on 2×2×2 k-points. Each method has one self-consistent run on each cell, on 8 other inequivalent k-points, at 400 eV, with a Gaussian smearing of 0.1 eV and the PBE PAW datasets Al and Ni. These cells have no spin, since PBEsol, begun with parallel moments, had kept none over 0.15 μB by the end of its relaxation, though its iterations can lose weak ones. A periodic cell conducts perfectly by itself, so each one's conductivity, as a mean over directions, was summed with an added scattering rate η of 0.1 to 0.5 eV (a Lorentzian's half width), and fitted to 1/(ρ + aη) + cη. The result is the cells' mean ρ, and the extrapolation is our own. The atoms are at rest, so it leaves out phonons, as well as grain boundaries, surfaces, spin–orbit coupling and localisation beyond the cell.", "structures found by": "Three supercells of different shapes each had 106 Ni and 106 Al sites. In each, 26 random atoms of each element swapped places. The long-range order is 1 less the shares of each element's sites that hold the other, so that 0 is random. Each cell was shaken and relaxed on the learned potential PET-MAD, and PBEsol then relaxed its atoms and its cell. The disorder is frozen in, and wasn't annealed. We didn't calculate whether the crystal would hold so much, or would hold it in this form, so a real film may instead have other defects, clusters or a second phase.", "our tests": "We compared about 680 of our results with about 3 defects for each 100 sites, in PBEsol, with the dilute limit by another method and program, which they needn't match exactly. In hosts with ample carriers, about 530 defects with no spin gave a median of 0.99 times that limit, with four fifths between 0.78 and 1.22 times, and all between 0.3 and 2.5. Another 70 weak scatterers, whose limit is under 5 µΩ·cm, gave 0.8 to 2.3 times, and 34 that were run with spin 0.2 to 1.9. In semimetals and other hosts with few carriers, 46 gave 0.1 to 3.3 times. That leaves out the cases that we call unresolved and ten whose guests lay in another place, and no larger amount was compared. The functionals share these errors, so their spread is no bound on them.", "lab check": "This method narrowly passed its lab check on crystals. r²SCAN (or PBEsol, for three with moments) was off by a factor of 1.32 on average, where our limit for passing is 1.35, against the measured residual resistivities of 21 crystals with 2 to 26% of vacancies or solutes. It gave 0.6 to 1.3 times the measured value, but 3.5 times for one nitride whose perfect crystal is unstable. It put in the right order all ten pairs that differ only in amount, and whose measured values differ by over 20%. None had interstitials or exchanged atoms, and none was of NiAl, TiN, Ru, Mo, Rh or Ir.", "doubts": ["Some of these results are doubtful; see the notes after them."], "results": {"r²SCAN": {"the residual resistivity, in µΩ·cm": 73.4, "the same from each cell alone, µΩ·cm": [69.9, 77.2, 73.2], "the same from η of 0.2 to 0.6 eV, µΩ·cm": 74.6, "the same for the perfect crystal, which should give zero, µΩ·cm": 0.3, "states at the Fermi level, per eV and atom": 0.43, "the perfect crystal's states there": 0.38, "energy over the perfect crystal, eV per atom": 0.24}, "PBEsol": {"the residual resistivity, in µΩ·cm": 69.9, "the same from each cell alone, µΩ·cm": [66.5, 73.6, 69.6], "the same from η of 0.2 to 0.6 eV, µΩ·cm": 71.1, "the same for the perfect crystal, which should give zero, µΩ·cm": 0.3, "states at the Fermi level, per eV and atom": 0.44, "the perfect crystal's states there": 0.39, "energy over the perfect crystal, eV per atom": 0.226}, "LDA": {"the residual resistivity, in µΩ·cm": 68.3, "the same from each cell alone, µΩ·cm": [65.0, 71.8, 68.0], "the same from η of 0.2 to 0.6 eV, µΩ·cm": 69.4, "the same for the perfect crystal, which should give zero, µΩ·cm": 0.3, "states at the Fermi level, per eV and atom": 0.44, "the perfect crystal's states there": 0.39, "energy over the perfect crystal, eV per atom": 0.235}}, "the methods' range, as % of their mean": 7, "each element's rough share of the states at the Fermi level within the atoms' spheres, in r²SCAN, %": {"Ni": 92, "Al": 8}, "the relaxed cells, in PBEsol": {"density, g/cm³": 5.84, "the perfect crystal's density, g/cm³": 6.1, "swelling over the perfect crystal with as many sites, % by volume (unsure by 0.5 points or more)": 4.4, "the largest principal strain of any cell against the perfect crystal, at equal volumes, % (unsure by up to 2 points)": 7.9, "rms move of the atoms from their sites, Å": 0.37, "shortest and typical distance from an atom of the first element to the nearest of the second, Å": {"Al–Al": [2.5, 2.61], "Al–Ni": [2.28, 2.39], "Ni–Ni": [2.3, 2.52]}}, "the first cell": {"vectors, Å": [[-0.04, -11.943, 5.775], [2.851, -5.936, -11.499], [14.242, 3.016, 2.848]], "atoms, Å": [["Al", 4.15, -10.75, -7.19], ["Al", 4.21, -16.4, -4.16], ["Al", 4.26, -13.55, -4.66], ["Al", 4.09, -13.53, -1.25], ["Al", 4.11, -10.63, -4.45], ["Al", 4.08, -10.4, -1.76], ["Al", 4.27, -11.05, 1.57], ["Al", 4.08, -10.7, 4.16], ["Al", 4.14, -6.98, -7.21], ["Al", 2.65, -8.94, -5.91], ["Al", 4.19, -6.89, -4.19], ["Al", 4.27, -7.49, -1.56], ["Al", 2.73, -9.23, 0.18], ["Al", 4.05, -7.42, 1.44], ["Al", 3.99, -7.88, 4.28], ["Al", 4.18, -4.27, 1.6], ["Al", 6.99, -10.13, -7.21], ["Al", 4.07, -1.54, 1.92], ["Al", 7.06, -16.39, -3.93], ["Al", 7.06, -13.79, -4.44], ["Al", 6.8, -13.68, -1.21], ["Al", 7.11, -10.2, -4.28], ["Al", 5.65, -12.11, -2.95], ["Al", 7.15, -10.2, -1.65], ["Al", 7.18, -11.06, 1.41], ["Al", 7.09, -10.69, 4.31], ["Al", 5.43, -8.65, -5.7], ["Al", 6.93, -7.22, -3.95], ["Al", 5.58, -9.2, 0.13], ["Al", 6.85, -7.25, 1.19], ["Al", 7.0, -7.87, 4.49], ["Al", 10.01, -13.68, -4.3], ["Al", 6.89, -4.23, -4.28], ["Al", 7.46, -3.88, -1.68], ["Al", 5.55, -5.57, -0.32], ["Al", 7.19, -4.33, 1.63], ["Al", 5.56, -6.06, 3.06], ["Al", 7.24, -4.47, 4.24], ["Al", 5.51, -2.82, -0.19], ["Al", 7.29, -1.45, 1.52], ["Al", 5.46, -0.18, 0.01], ["Al", 9.86, -4.55, -9.96], ["Al", 10.41, -13.51, -1.54], ["Al", 8.4, -11.95, -5.75], ["Al", 9.84, -10.25, -4.27], ["Al", 8.5, -12.16, -2.8], ["Al", 10.0, -10.52, -1.25], ["Al", 9.98, -10.34, 3.84], ["Al", 8.63, -8.57, -5.91], ["Al", 10.17, -7.13, -4.34], ["Al", 10.17, -7.06, -1.66], ["Al", 8.69, -8.65, -0.12], ["Al", 10.06, -7.13, 1.71], ["Al", 8.32, -8.9, 2.55], ["Al", 8.9, -9.32, 6.02], ["Al", 10.14, -4.55, -7.22], ["Al", 8.26, -5.92, -5.97], ["Al", 10.1, -4.42, -4.06], ["Al", 8.62, -5.66, -0.19], ["Al", 8.7, -2.87, -5.75], ["Al", 10.02, -12.98, 1.42], ["Al", 9.83, -1.77, -1.35], ["Al", 10.05, -1.36, 1.55], ["Al", 12.76, -7.1, -7.18], ["Al", 12.82, -10.9, -4.57], ["Al", 13.01, -11.19, -1.83], ["Al", 12.31, -10.48, 1.53], ["Al", 13.05, -10.27, 4.1], ["Al", 11.58, -8.91, -5.89], ["Al", 13.12, -7.4, -4.16], ["Al", 11.62, -9.08, -2.72], ["Al", 12.86, -7.11, -1.37], ["Al", 12.77, -7.24, 1.39], ["Al", 13.0, -7.34, 4.26], ["Al", 11.4, -8.67, 5.91], ["Al", 12.95, -4.21, -7.34], ["Al", 12.9, -4.15, -4.19], ["Al", 12.72, -4.27, -1.35], ["Al", 12.84, -4.54, 1.52], ["Al", 15.79, -10.5, -4.64], ["Al", 12.82, -1.39, -4.43], ["Al", 12.87, -1.57, -1.3], ["Al", 12.8, -1.41, 1.52], ["Al", 11.04, -3.39, 3.19], ["Al", 12.87, -1.75, 4.65], ["Al", 11.38, 0.24, -0.14], ["Al", 13.01, 1.46, 1.64], ["Al", 15.72, -4.19, -7.26], ["Al", 15.49, -13.28, -1.47], ["Al", 15.66, -10.59, -1.62], ["Al", 15.64, -10.47, 1.57], ["Al", 15.5, -7.63, -1.67], ["Al", 13.84, -9.24, -0.19], ["Al", 1.34, -10.51, -1.77], ["Al", 1.27, -10.92, 1.44], ["Al", 1.35, -10.53, 4.24], ["Al", 14.44, -5.78, -5.64], ["Al", 15.7, -3.99, -4.25], ["Al", 15.61, -4.11, -1.38], ["Al", 1.56, -7.51, -1.46], ["Al", 15.74, -1.3, -4.37], ["Al", 1.4, -4.31, -4.17], ["Al", 1.55, -4.06, -1.4], ["Al", 14.45, -3.0, 2.97], ["Al", 1.53, -4.43, 1.64], ["Al", 4.16, -7.37, -10.06], ["Ni", 0.26, -6.23, 2.79], ["Ni", 2.82, -17.69, -5.69], ["Ni", 2.85, -15.03, -5.81], ["Ni", 2.77, -14.82, -2.93], ["Ni", 2.72, -12.13, -5.81], ["Ni", 2.86, -12.15, -3.01], ["Ni", 2.78, -11.74, -0.26], ["Ni", 2.58, -12.17, 2.93], ["Ni", 2.72, -8.74, -8.45], ["Ni", 2.8, -8.87, -3.24], ["Ni", 2.83, -9.3, 2.63], ["Ni", 2.73, -5.8, -8.74], ["Ni", 4.14, -4.4, -7.24], ["Ni", 2.78, -5.64, -5.61], ["Ni", 4.22, -4.33, -4.08], ["Ni", 2.74, -5.83, -2.67], ["Ni", 4.07, -4.09, -1.53], ["Ni", 2.97, -5.76, -0.08], ["Ni", 3.03, -5.91, 2.99], ["Ni", 2.83, -3.04, -5.64], ["Ni", 4.25, -13.4, 1.34], ["Ni", 2.74, -2.7, -3.03], ["Ni", 4.04, -1.45, -1.44], ["Ni", 2.88, -2.83, 0.29], ["Ni", 2.89, -0.03, 0.21], ["Ni", 5.68, -15.29, -5.7], ["Ni", 5.47, -14.76, -2.88], ["Ni", 5.94, -11.87, -5.7], ["Ni", 5.65, -11.66, -0.38], ["Ni", 5.76, -12.23, 3.09], ["Ni", 5.3, -8.86, -8.34], ["Ni", 6.93, -7.53, -7.1], ["Ni", 5.43, -8.92, -3.19], ["Ni", 6.87, -7.53, -1.26], ["Ni", 5.7, -9.17, 2.67], ["Ni", 5.51, -9.43, 5.68], ["Ni", 5.69, -5.8, -8.46], ["Ni", 7.15, -4.23, -7.11], ["Ni", 5.69, -5.81, -5.75], ["Ni", 5.71, -5.6, -2.66], ["Ni", 5.41, -3.14, -5.76], ["Ni", 6.91, -13.49, 1.25], ["Ni", 5.65, -2.76, -2.8], ["Ni", 7.26, -1.47, -1.08], ["Ni", 5.87, -2.85, 3.05], ["Ni", 10.2, -7.14, -6.93], ["Ni", 8.59, -14.71, -2.67], ["Ni", 8.47, -12.16, -0.37], ["Ni", 9.75, -10.42, 1.28], ["Ni", 8.54, -12.1, 3.05], ["Ni", 8.7, -8.6, -2.87], ["Ni", 9.63, -7.71, 4.35], ["Ni", 12.59, -13.33, -4.3], ["Ni", 8.57, -6.05, -8.57], ["Ni", 8.46, -5.83, -2.87], ["Ni", 10.04, -4.29, -1.56], ["Ni", 9.72, -4.7, 1.72], ["Ni", 8.08, -6.31, 2.94], ["Ni", 9.65, -4.93, 4.39], ["Ni", 8.67, -2.71, -3.3], ["Ni", 8.69, -3.09, 0.29], ["Ni", 8.63, -2.81, 3.03], ["Ni", 8.85, 0.19, -0.04], ["Ni", 10.42, 1.35, 1.62], ["Ni", 11.41, -15.11, -3.05], ["Ni", 12.85, -13.53, -1.59], ["Ni", 10.87, -12.01, -5.67], ["Ni", 11.07, -11.74, -3.03], ["Ni", 11.5, -11.94, -0.15], ["Ni", 11.42, -12.06, 3.2], ["Ni", 11.25, -8.62, -0.07], ["Ni", 11.48, -8.69, 2.93], ["Ni", 13.13, -7.4, 6.84], ["Ni", 11.47, -5.81, -8.73], ["Ni", 11.75, -5.68, -5.55], ["Ni", 11.69, -5.81, -2.95], ["Ni", 11.3, -5.78, 0.05], ["Ni", 11.51, -5.91, 3.04], ["Ni", 12.94, -4.38, 4.22], ["Ni", 11.46, -6.11, 5.54], ["Ni", 11.34, -3.0, -5.66], ["Ni", 11.45, -2.7, -2.92], ["Ni", 11.33, -3.05, 0.33], ["Ni", 11.67, -0.08, 3.24], ["Ni", 14.39, -14.66, -3.1], ["Ni", 14.53, -12.1, -3.34], ["Ni", 14.17, -11.73, 0.16], ["Ni", 14.12, -12.01, 2.85], ["Ni", 1.33, -13.39, 1.23], ["Ni", 13.98, -9.11, -5.81], ["Ni", 15.58, -7.59, -4.37], ["Ni", 14.1, -9.29, -2.95], ["Ni", 14.11, -8.85, 2.46], ["Ni", 14.24, -9.21, 5.84], ["Ni", 14.37, -5.64, -2.85], ["Ni", 14.35, -5.76, -0.08], ["Ni", 14.45, -6.03, 2.78], ["Ni", 1.68, -7.43, 1.29], ["Ni", 14.55, -5.89, 5.46], ["Ni", 4.43, -13.55, -7.19], ["Ni", 14.26, -2.86, -5.76], ["Ni", 14.25, -2.74, -2.84], ["Ni", 14.26, -2.88, 0.31], ["Ni", 14.11, 0.13, -0.05], ["Ni", 1.38, -1.57, -1.21], ["Ni", 14.2, -0.24, 3.13]]}, "notes_on_the_results": {"doubts": ["A cell changed its shape by 8%, which a film's surroundings might not allow. So it may no longer have the named structure."]}, "run_times": ["relaxations with the learned potential PET-MAD, and not DFT, 4 runs (212 atoms): 32 to 219 s each on 4 vCPUs (AMD EPYC).", "PBEsol test for moments, in VASP, 4 runs (212 atoms): 1,815 to 2,056 s each on 32 vCPUs (AMD EPYC).", "PBEsol relaxation, in VASP, 5 runs (212 atoms): 535 to 5,475 s each on 32 vCPUs (AMD EPYC, Intel Xeon).", "r²SCAN single point with optical matrix elements, in VASP, 6 runs (212 atoms): 2,704 to 4,125 s each on 32 vCPUs (AMD EPYC, Intel Xeon).", "PBEsol single point with optical matrix elements, in VASP, 6 runs (212 atoms): 1,692 to 4,789 s each on 32 vCPUs (AMD EPYC).", "LDA single point with optical matrix elements, in VASP, 6 runs (212 atoms): 1,559 to 3,248 s each on 32 vCPUs (AMD EPYC, Intel Xeon)."]}